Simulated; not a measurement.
{"formula": "Rb4NaHg3F12", "space_group": "Im-3m", "property": "phonon spectrum", "method": {"name": "harmonic phonons by finite displacements in r²SCAN", "program": "Our DFT code for the forces and phonopy 4.13 for the interpolation, with our own scripts for the force constants and sums", "known_error": "In our tests of r²SCAN, 11 of 136 crystals with a measured structure had an imaginary mode, and in 7 crystals whose lowest mode was at 20i to 73i cm⁻¹, VASP's lay within 9 cm⁻¹ of it."}, "notes": ["The force constants are from frozen waves at 3 distinct wavevectors, on a superlattice that is at least 15 Å across. The softest waves were calculated again with more k-points.", "The electrons are smeared by 0.15 eV, which weakens any anomaly that comes from the Fermi surface.", "The zone's boundary is listed only where a wave doubles the cell.", "The k-points can move a metal's low modes far: in our tests a denser mesh raised one by half in one metal, and made a large imaginary one real in another.", "The spectrum is that of this magnetic state, and weak moments that the real metal lacks could hide an instability.", "The dispersion's lines are in the reciprocal axes of the conventional cell, and run from Γ up to the wave that doubles the primitive cell. A point with * is interpolated, which is least sure for the lowest branches, and can make a real mode imaginary.", "A negative frequency is an imaginary one.", "The values leave out spin–orbit coupling.", "The remaining notes are on the crystal's structure and ground state.", "Without a U, r²SCAN can turn an insulating oxide or halide with moments into a metal.", "r²SCAN can give a metal moments that are too large, or that the real one lacks, and can choose the wrong order."], "caution": "Some of these results are doubtful; see the notes after them.", "values": {"has_imaginary_modes": true, "most_imaginary_frequency_cm-1": -60, "most_imaginary_at": "H", "highest_frequency_cm-1": 431, "optical_frequencies_at_gamma_cm-1": [-57, -57, -57, 33, 39, 39, 39, 51, 51, 57, 57, 57, 58, 58, 58, 65, 65, 65, 76, 76, 76, 84, 84, 84, 95, 95, 95, 109, 109, 109, 111, 111, 111, 120, 120, 120, 161, 161, 161, 167, 167, 167, 209, 209, 209, 210, 210, 243, 375, 375, 387, 392, 392, 392, 426, 426, 426], "frequencies_at_zone_boundary_cm-1": {"H": [-60, -60, -60, 35, 35, 35, 38, 38, 38, 47, 47, 47, 48, 52, 52, 52, 58, 58, 58, 69, 69, 73, 73, 73, 92, 92, 92, 94, 94, 94, 107, 107, 107, 113, 113, 113, 128, 128, 128, 145, 145, 145, 172, 172, 172, 216, 216, 218, 218, 218, 303, 303, 319, 394, 394, 394, 420, 426, 426, 426], "N": [-36, -14, 22, 26, 31, 34, 35, 38, 38, 38, 41, 44, 46, 47, 55, 56, 56, 56, 58, 58, 61, 62, 71, 72, 73, 81, 83, 89, 91, 102, 104, 104, 111, 111, 116, 128, 130, 133, 133, 137, 137, 143, 149, 163, 178, 202, 204, 212, 247, 274, 280, 315, 341, 367, 379, 384, 391, 393, 426, 428]}, "dispersion_cm-1": {"(ζ, 0, 0)": {"ζ = 0": [-57, -57, -57, 0, 0, 0, 33, 39, 39, 39, 51, 51, 57, 57, 57, 58, 58, 58, 65, 65, 65, 76, 76, 76, 84, 84, 84, 95, 95, 95, 109, 109, 109, 111, 111, 111, 120, 120, 120, 161, 161, 161, 167, 167, 167, 209, 209, 209, 210, 210, 243, 375, 375, 387, 392, 392, 392, 426, 426, 426], "ζ = 1/2*": [-58, -27, -27, 27, 27, 34, 35, 35, 39, 39, 42, 50, 50, 52, 54, 56, 57, 57, 58, 60, 60, 70, 72, 75, 77, 85, 85, 89, 94, 100, 100, 109, 111, 111, 115, 115, 132, 132, 135, 141, 141, 145, 156, 174, 174, 203, 213, 213, 219, 251, 289, 309, 345, 375, 389, 393, 393, 422, 426, 426], "ζ = 1": [-60, -60, -60, 35, 35, 35, 38, 38, 38, 47, 47, 47, 48, 52, 52, 52, 58, 58, 58, 69, 69, 73, 73, 73, 92, 92, 92, 94, 94, 94, 107, 107, 107, 113, 113, 113, 128, 128, 128, 145, 145, 145, 172, 172, 172, 216, 216, 218, 218, 218, 303, 303, 319, 394, 394, 394, 420, 426, 426, 426]}, "(ζ, ζ, 0)": {"ζ = 0": [-57, -57, -57, 0, 0, 0, 33, 39, 39, 39, 51, 51, 57, 57, 57, 58, 58, 58, 65, 65, 65, 76, 76, 76, 84, 84, 84, 95, 95, 95, 109, 109, 109, 111, 111, 111, 120, 120, 120, 161, 161, 161, 167, 167, 167, 209, 209, 209, 210, 210, 243, 375, 375, 387, 392, 392, 392, 426, 426, 426], "ζ = 1/4*": [-50, -48, -41, 19, 21, 33, 39, 39, 39, 44, 51, 53, 54, 55, 56, 56, 60, 60, 61, 61, 63, 63, 66, 71, 79, 83, 86, 91, 92, 98, 101, 102, 111, 117, 118, 118, 121, 122, 131, 144, 149, 153, 159, 169, 175, 206, 207, 211, 229, 230, 269, 336, 369, 369, 387, 393, 406, 406, 421, 426], "ζ = 1/2": [-36, -14, 22, 26, 31, 34, 35, 38, 38, 38, 41, 44, 46, 47, 55, 56, 56, 56, 58, 58, 61, 62, 71, 72, 73, 81, 83, 89, 91, 102, 104, 104, 111, 111, 116, 128, 130, 133, 133, 137, 137, 143, 149, 163, 178, 202, 204, 212, 247, 274, 280, 315, 341, 367, 379, 384, 391, 393, 426, 428]}, "(ζ, ζ, ζ)": {"ζ = 0": [-57, -57, -57, 0, 0, 0, 33, 39, 39, 39, 51, 51, 57, 57, 57, 58, 58, 58, 65, 65, 65, 76, 76, 76, 84, 84, 84, 95, 95, 95, 109, 109, 109, 111, 111, 111, 120, 120, 120, 161, 161, 161, 167, 167, 167, 209, 209, 209, 210, 210, 243, 375, 375, 387, 392, 392, 392, 426, 426, 426], "ζ = 1/2*": [28, 28, 28, 29, 29, 29, 35, 35, 38, 39, 39, 39, 47, 49, 49, 49, 56, 56, 57, 57, 57, 61, 61, 61, 77, 88, 88, 95, 95, 95, 110, 110, 110, 120, 120, 120, 120, 120, 132, 132, 132, 156, 159, 159, 159, 204, 204, 204, 276, 276, 276, 342, 342, 342, 379, 379, 387, 387, 387, 431], "ζ = 1": [-60, -60, -60, 35, 35, 35, 38, 38, 38, 47, 47, 47, 48, 52, 52, 52, 58, 58, 58, 69, 69, 73, 73, 73, 92, 92, 92, 94, 94, 94, 107, 107, 107, 113, 113, 113, 128, 128, 128, 145, 145, 145, 172, 172, 172, 216, 216, 218, 218, 218, 303, 303, 319, 394, 394, 394, 420, 426, 426, 426]}}, "density_of_states": {"bin_width_cm-1": 25, "percent_of_modes": [1, 15, 21, 9, 12, 8, 5, 0, 5, 2, 1, 1, 2, 1, 2, 6, 3, 1], "percent_imaginary": 4.5}, "mean_frequency_cm-1": null, "zero_point_energy_meV_per_atom": null, "vibrational_entropy_J_per_K_mol_atoms": null, "isochoric_heat_capacity_J_per_K_mol_atoms": null}, "structure": {"cell": {"a": 8.949}, "sites": [["Rb", "8c", 0.25, 0.25, 0.25], ["Na", "2a", 0, 0, 0], ["Hg", "6b", 0, 0.5, 0.5], ["F", "12d", 0.25, 0, 0.5], ["F", "12e", 0.2561, 0, 0]], "relaxed_in": "r²SCAN", "starting_structure": "a calculated one from the Alexandria database"}, "ground_state": {"method": "r²SCAN", "program": "our DFT code", "energy_above_hull_meV_per_atom": 1, "magnetic_order": "ferromagnetic"}, "notes_on_the_results": {"notes": ["Those differ slightly, which adds to the error of any difference between the runs, and can by itself fail a check.", "There are imaginary modes at 3 of the 3 wavevectors that were calculated. The lowest calculated mode is 60i cm⁻¹ at H. It has 100% of its kinetic energy on F. F moves furthest. So in r²SCAN the crystal would distort at 0 K, but that functional can invent such a mode in a magnetic metal. In our test it gave a stable ferromagnet (hcp Co) a mode of about 250i cm⁻¹ in two codes, where PBEsol has a real one at 266 cm⁻¹.", "The sums over the modes don't count as values, since they need every mode to be real. With every imaginary mode, which is 4.5% of all, taken as a real one of the same size, the sums over the zone give a mean frequency of 142 cm⁻¹, a zero-point energy of 26.4 meV per atom, and at 298 K an entropy of 43.2 and a heat capacity of 23.5 J/(K·mol of atoms). The lowest gap in the spectrum runs from 178 to 202 cm⁻¹.", "It's calculated as a metal, without LO–TO splitting, so if the real crystal has a gap, the top of each band of modes may be too low.", "The forces are those of its calculated ferromagnetic order at 0 K.", "The remaining notes are on the crystal's structure and ground state.", "The ground state's Fermi level lies about 0.3 eV below a gap of about 2.3 eV, with 1 hole between them for every 20 atoms. A functional without exact exchange, or a high symmetry, can spread out a carrier that the real crystal traps."]}, "run_times": {"this_property": ["Our DFT code, r²SCAN single point, 27 runs (spin-polarised): from 32 s (20 atoms, 8×8×8 k-mesh) to 6.3 min (40 atoms, 108 k-points) on 16 vCPUs (Intel Xeon), summing to 1.8 h.", "Our DFT code, r²SCAN single point, 13 runs (40 atoms, 256 k-points, spin-polarised): 35 to 76 min each on 16 vCPUs, summing to 13 h.", "phonopy, phonon spectrum and thermal properties from given force constants (20 atoms): 1 s on 4 vCPUs (AMD EPYC).", "phonopy, phonon density of states from given force constants (20 atoms): 2 s on 4 vCPUs (AMD EPYC).", "phonopy, phonon dispersion from given force constants (20 atoms): 1 s on 4 vCPUs (AMD EPYC).", "Together these used 245 vCPU-hours."]}}